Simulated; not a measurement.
{"formula": "Ti2MnPt3", "space_group": "P4/mmm", "property": "magnetic ground state among collinear orders", "method": {"name": "r²SCAN", "program": "dft", "known_error": "On metals of V to Ni other than oxides and halides in our tests, it told rightly whether a magnet has a net moment or is an antiferromagnet in 82 of 96, made strong magnets' net moments 14% too large on average, and gave moments to 13 of 22 that have no magnetic order. Its competing phases and elements may have used any of our builds. Put on one zero, their energies agreed within 0.13 meV per atom in nine of ten, but about one magnetic run in fifty ended in another state."}, "notes": ["The moments are spins alone, and a site's is that within a sphere whose radius is about 0.4 of its atom's shortest bond.", "The values with spin–orbit coupling rest on a further run, with no atom moved and the spins started along c. All the others leave it out.", "The polarisation is averaged over about 0.1 eV.", "Moments that are too large can reverse the polarisation's sign, as they do in iron.", "In our tests r²SCAN made most magnetic metals' net moments too large, a few by over half. A weak moment can be several times too large, and even a large one may not be real."], "caution": "Some of these results are doubtful; see the notes after them.", "values": {"magnetic_order": "ferrimagnetic", "kind_of_order_is_decided_in_this_method": false, "net_moment_μB_per_formula_unit": 1.31, "magnetisation_T": 0.17, "site_moments_μB": {"Ti": [0.7, 0.41], "Mn": [4.06, -4.06]}, "spin_polarisation_at_fermi_level_percent": 12, "with_spin_orbit": {"sizes_of_spin_moments_μB": {"Ti": {"from": 0.4, "to": 0.68}, "Mn": 4.06}, "net_spin_moment_μB_per_formula_unit": 1.25}, "without_it_on_the_same_k_points": {"sizes_of_spin_moments_μB": {"Ti": {"from": 0.39, "to": 0.69}, "Mn": 4.07}, "net_spin_moment_μB_per_formula_unit": 1.25}, "list_of_orders": [{"order": "spins opposed in all of the Mn–Mn pairs at 2.85 Å and half at 11.31 Å", "energy_meV_per_magnetic_atom": -171}, {"order": "the ground state's order (spins opposed in all of the Mn–Mn pairs at 2.85 Å and all at 11.31 Å)", "energy_meV_per_magnetic_atom": -59}, {"order": "spins opposed in all of the Mn–Mn pairs at 2.85 Å and none at 11.31 Å", "energy_meV_per_magnetic_atom": -57}, {"order": "spins opposed in half of the Mn–Mn pairs at 2.85 Å and none at 11.31 Å", "energy_meV_per_magnetic_atom": -17.7}, {"order": "parallel spins", "energy_meV_per_magnetic_atom": 0}]}, "structure": {"cell": {"a": 2.822, "c": 11.419}, "sites": [["Ti", "2g", 0, 0, 0.3306], ["Mn", "1a", 0, 0, 0], ["Pt", "1d", 0.5, 0.5, 0.5], ["Pt", "2h", 0.5, 0.5, 0.165]], "relaxed_in": "r²SCAN", "starting_structure": "a calculated one from the Alexandria database"}, "ground_state": {"method": "r²SCAN", "program": "dft", "energy_above_hull_meV_per_atom": 9}, "notes_on_the_results": {"notes": ["By their coarse meshes of k-points, the list's energies can be several meV off.", "The magnetic order is undecided, since the lowest states are too close to rank with confidence. One of them has opposed spins and no net moment, and the values are for another. Spins are opposed in all of the Mn–Mn pairs at 2.82 Å and in none at 3.99 Å.", "This is the lowest state found from ten collinear starts. The list's distances and energies, per Mn, are from rougher runs with fewer k-points, on the structure relaxed from parallel spins. With the two compared states relaxed and with the full k-points, this state lies 168 meV per Mn below the state whose large Mn spins are parallel. The order that is lowest in the list ends 2.5 meV per Mn above this one. The list leaves out further states, from −10.7 up."]}}